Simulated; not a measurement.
{"formula": "BaAg2F6", "space_group": "P-31m", "property": "magnetic moments under pressure", "method": {"name": "r²SCAN, from cells of slightly less and more volume with the shape and atoms relaxed, at 0 K", "program": "dft", "known_error": "In our tests of r²SCAN on three strongly magnetic metals, the net moment's fall with pressure was within 12% of the measured one in two of them, but three times too small in YFe₂, and in 29 crystals whose d ln m/d ln V was 1 or more, another meta-GGA found no magnetic order in half, and typically differed by a factor of two in the rest."}, "notes": ["The remaining notes are on the crystal's structure and ground state.", "Without a U, r²SCAN can turn an insulating oxide or halide with moments into a metal.", "r²SCAN can give a metal moments that are too large, or that the real one lacks, and can choose the wrong order."], "caution": "Some of these results are doubtful; see the notes after them.", "structure": {"cell": {"a": 5.988, "c": 5.165}, "sites": [["Ag", "2c", "1/3", "2/3", 0], ["Ba", "1b", 0, 0, 0.5], ["F", "6k", 0.362, 0, 0.2133]], "relaxed_in": "r²SCAN", "starting_structure": "a calculated one from the Alexandria database"}, "values": {"log_moment_slope_with_log_volume": 0.01, "hydrostatic_bulk_modulus_GPa": 43.9}, "ground_state": {"method": "r²SCAN", "program": "dft", "energy_above_hull_meV_per_atom": 109, "magnetic_order": "ferromagnetic", "kind_of_order_is_decided_in_this_method": false}, "notes_on_the_results": {"notes": ["With 2% less and more volume (steps of 0.02 in ln V), and the shape and atoms relaxed, in the same magnetic order, the pressure changes by +0.87 and −0.89 GPa, which is a bulk modulus of 43.9 GPa. Each 1% of volume changes a by −0.01% and c by 1.02%.", "The integral of the spin density's size, which is 0.24 μB per atom, changes by −0.02% when squeezed and by +0.02% when stretched, so d ln m/d ln V is 0.01. The net moment doesn't change.", "A small strain leads to a lower energy, so the structure may be unstable, and these results are for it with its symmetry kept.", "The remaining notes are on the crystal's structure and ground state.", "The magnetic order is undecided, since the lowest states are too close to rank with confidence.", "The Ag ions lie on a symmetry axis and, by a rough count from the net moment, may have their d level partly filled, and no run started from a Jahn–Teller distortion that alternates from ion to ion. So r²SCAN could have missed a gap that needs such a distortion, or an order of the orbitals or charges."]}, "run_times": {"this_property": ["r²SCAN relaxation in a fixed cell, 5 runs (9 atoms, 768 k-points, spin-polarised): from 14 s (1 step) to 37 s (4 steps) on 16 vCPUs, summing to 2.2 min."]}}